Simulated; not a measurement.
{"material": "amorphous SiO₂ on InAlAs₂", "family": "amorphous insulators on silicon, germanium and other cubic channels", "design": {"channel": "InAlAs2", "host": "Si", "guest": null, "share": 0.1, "nitrogen": 0}, "what": "one periodic stack of amorphous SiO₂ and InAlAs₂(001), with two interfaces", "formula": "Al24In24As40O118Si53", "method": "A stack is periodic, with two abrupt interfaces on InAlAs₂(001), and has no native oxide, interlayer, hydrogen or fixed charge. Both of the channel's faces end in Al and In. The insulator has just enough extra anions to take the electrons of the faces' cut bonds. The channel is an unstrained, ordered cell of eight atoms, and not a random alloy. The insulator was melted and quenched between the faces by the learned potential PET-MAD, with every mass set to 25 u, under restraints that keep the channel whole, its back bonds free of anions, the anions apart and the film unpolarised. Then r²SCAN relaxed it for up to about eight steps at one k-point, with the channel's inner planes held, and lined up the two sides by the potentials at their atoms. The insulator's edges are medians over 6 cells of the glass alone, which PET-MAD quenched and r²SCAN relaxed. They are from PBE0 with 1/ε∞ of exact exchange, in one snapshot of PET-MAD's zero-point and 300 K vibrations. The channel's edges are HSE06's at r²SCAN's lattice, with the valence edge raised as spin–orbit coupling raises r²SCAN's. The code is our DFT code, but for the channel's lattice and spin–orbit shift and the glass's ε∞, which are VASP's.", "check_against_measurements": {"summary": "This method failed its check, against internal photoemission from one group on 12 channels and photoemission from seven groups on silicon. Between channels, a change in the insulator's conduction edge over the channel's valence edge was 0.68 eV off (root mean square), where 0.5 was allowed and predicting no change gives 0.70. A change of insulator was 0.69 eV off for electrons, against 0.64, and 0.87 for holes, against 0.92. Without silica, both were about twice as far off as predicting no change. Against internal photoemission, the conduction edges of insulators other than silica lay 0.5 eV too low on silicon, on average, and 0.5 eV too high on germanium. Barriers for holes were 0.7 eV too high on average, and Al₂O₃'s and HfO₂'s on silicon 0.9 to 2.3 eV too high. Nine of the alloy channels weren't compared, SiGe among them. The channel's gap, which the barrier for electrons subtracts, is unchecked, as are the density, the permittivity and the bonds.", "properties": {}}, "caveats": ["The potential feels no long-range field, and it sets where the ions near the interface end up, and so the interface's dipole. Melting eight pairs again in r²SCAN moved their mean barriers by up to 0.7 eV, and the standard errors leave that out.", "A stack has a gap if r²SCAN gives it over 0.3 eV at its one k-point. The others are averaged in, and the mean is unsound if they are the majority.", "By our own rule, a cell is partly crystallised if its cations' strongest Bragg peak is over half a perfect crystal's. Glassy ones have 0.15 to 0.4 of it, and some lie between.", "The hybrid's gaps of these glasses can miss those of real films by about 2 eV either way. Silica's is 9.9 eV against a measured 8.9 (Afanas'ev and Stesmans, 2000)."], "this_stack": {"electron_barrier_ev": 2.578, "hole_barrier_ev": 5.891, "r2scan_gap_at_one_k_point_ev": 1.163}, "mean_of_all_stacks": {"electron_barrier_ev": 3.453, "hole_barrier_ev": 5.015, "percent_with_a_gap": 90.0}, "partly_crystallised": false, "strongest_bragg_peak_of_the_cations": 0.173, "mean_atom_of_the_channel_faces": {"bonds_to_insulator_anions": 2.062, "bonds_to_insulator_cations": 0.062, "bonds_along_the_face": 0.0, "share_with_under_four_bonds": 0.25}, "largest_force_left_ev_angstrom": 0.125, "quench_ps": 13.8, "structure_from_learned_potential": {"lattice_angstrom": [[11.771, 0.0, 0.0], [0.0, 11.771, 0.0], [0.0, 0.0, 34.184]], "sites_fractional": [["Al", 0.9689, 0.0035, 0.4267], ["In", 0.2049, 0.207, 0.4235], ["Al", 0.9628, 0.5071, 0.4233], ["In", 0.2795, 0.7815, 0.4243], ["Al", 0.4781, 0.9743, 0.4623], ["In", 0.7703, 0.249, 0.4299], ["Al", 0.5004, 0.474, 0.4457], ["In", 0.7469, 0.7718, 0.4272], ["As", 0.1037, 0.3794, 0.3888], ["As", 0.3872, 0.1077, 0.3954], ["As", 0.1054, 0.8823, 0.3852], ["As", 0.3945, 0.612, 0.3937], ["As", 0.6047, 0.3603, 0.3936], ["As", 0.8797, 0.128, 0.379], ["As", 0.5956, 0.8773, 0.3856], ["As", 0.8653, 0.6343, 0.38], ["Al", 0.0009, 0.2529, 0.3421], ["In", 0.251, 0.0013, 0.3446], ["Al", 0.9998, 0.752, 0.343], ["In", 0.2544, 0.5018, 0.347], ["Al", 0.4914, 0.2406, 0.3475], ["In", 0.7381, 0.9886, 0.3433], ["Al", 0.4992, 0.7407, 0.3457], ["In", 0.7336, 0.4886, 0.345], ["As", 0.1142, 0.125, 0.3013], ["As", 0.3858, 0.375, 0.3013], ["As", 0.1142, 0.625, 0.3013], ["As", 0.3858, 0.875, 0.3013], ["As", 0.6142, 0.125, 0.3013], ["As", 0.8858, 0.375, 0.3013], ["As", 0.6142, 0.625, 0.3013], ["As", 0.8858, 0.875, 0.3013], ["Al", 0.0, 0.0, 0.2583], ["In", 0.25, 0.25, 0.2583], ["Al", 0.0, 0.5, 0.2583], ["In", 0.25, 0.75, 0.2583], ["Al", 0.5, 0.0, 0.2583], ["In", 0.75, 0.25, 0.2583], ["Al", 0.5, 0.5, 0.2583], ["In", 0.75, 0.75, 0.2583], ["As", 0.1142, 0.375, 0.2152], ["As", 0.3858, 0.125, 0.2152], ["As", 0.1142, 0.875, 0.2152], ["As", 0.3858, 0.625, 0.2152], ["As", 0.6142, 0.375, 0.2152], ["As", 0.8858, 0.125, 0.2152], ["As", 0.6142, 0.875, 0.2152], ["As", 0.8858, 0.625, 0.2152], ["Al", 0.0, 0.25, 0.1722], ["In", 0.25, 0.0, 0.1722], ["Al", 0.0, 0.75, 0.1722], ["In", 0.25, 0.5, 0.1722], ["Al", 0.5, 0.25, 0.1722], ["In", 0.75, 0.0, 0.1722], ["Al", 0.5, 0.75, 0.1722], ["In", 0.75, 0.5, 0.1722], ["As", 0.1142, 0.125, 0.1291], ["As", 0.3858, 0.375, 0.1291], ["As", 0.1142, 0.625, 0.1291], ["As", 0.3858, 0.875, 0.1291], ["As", 0.6142, 0.125, 0.1291], ["As", 0.8858, 0.375, 0.1291], ["As", 0.6142, 0.625, 0.1291], ["As", 0.8858, 0.875, 0.1291], ["Al", 0.0015, 0.9985, 0.0864], ["In", 0.2694, 0.2299, 0.0843], ["Al", 0.0013, 0.5015, 0.0889], ["In", 0.2484, 0.7546, 0.0858], ["Al", 0.5086, 0.9909, 0.0832], ["In", 0.7567, 0.2421, 0.0897], ["Al", 0.5012, 0.4968, 0.0891], ["In", 0.7497, 0.7555, 0.0842], ["As", 0.1358, 0.3865, 0.0519], ["As", 0.4045, 0.1112, 0.0371], ["As", 0.0999, 0.8656, 0.0405], ["As", 0.4201, 0.6437, 0.0476], ["As", 0.6053, 0.3538, 0.0502], ["As", 0.8983, 0.1362, 0.0461], ["As", 0.619, 0.8693, 0.0362], ["As", 0.9004, 0.6268, 0.0442], ["Al", 0.0314, 0.2621, 0.0097], ["In", 0.2708, 0.9593, 0.0045], ["Al", 0.0293, 0.7141, 0.9893], ["In", 0.2635, 0.5303, 0.0149], ["Al", 0.5869, 0.2634, 0.9846], ["In", 0.7616, 0.0115, 0.0038], ["Al", 0.51, 0.6727, 0.9773], ["In", 0.7495, 0.4882, 0.0187], ["O", 0.1687, 0.6588, 0.9813], ["Si", 0.4624, 0.4282, 0.877], ["O", 0.0541, 0.1631, 0.6727], ["O", 0.4388, 0.3248, 0.7005], ["O", 0.616, 0.5278, 0.4698], ["Si", 0.5567, 0.4666, 0.7938], ["O", 0.5079, 0.581, 0.6053], ["Si", 0.0783, 0.1072, 0.4998], ["Si", 0.382, 0.8652, 0.8441], ["Si", 0.8165, 0.9757, 0.5628], ["Si", 0.6296, 0.8404, 0.8265], ["Si", 0.3322, 0.1193, 0.5245], ["O", 0.3746, 0.6245, 0.9614], ["Si", 0.2976, 0.6362, 0.867], ["Si", 0.9856, 0.9647, 0.935], ["O", 0.4556, 0.1605, 0.7528], ["O", 0.9346, 0.9059, 0.5666], ["O", 0.995, 0.6111, 0.4566], ["O", 0.3611, 0.469, 0.6481], ["Si", 0.0522, 0.7, 0.6743], ["O", 0.8183, 0.5528, 0.8471], ["Si", 0.8922, 0.4208, 0.4974], ["Si", 0.5222, 0.2665, 0.7326], ["O", 0.974, 0.3635, 0.6799], ["O", 0.8363, 0.3091, 0.5171], ["O", 0.679, 0.4323, 0.5916], ["O", 0.0581, 0.2724, 0.7416], ["Si", 0.4266, 0.6206, 0.747], ["O", 0.4502, 0.5548, 0.7879], ["Si", 0.225, 0.9685, 0.7132], ["Si", 0.662, 0.6596, 0.7571], ["O", 0.8699, 0.4893, 0.6308], ["O", 0.0076, 0.577, 0.6873], ["O", 0.1269, 0.0416, 0.6106], ["O", 0.3377, 0.7241, 0.7531], ["O", 0.6574, 0.9515, 0.9264], ["O", 0.3759, 0.2446, 0.5367], ["Si", 0.0362, 0.869, 0.5375], ["O", 0.6322, 0.5994, 0.5423], ["O", 0.9504, 0.7025, 0.8803], ["O", 0.2706, 0.2812, 0.7688], ["O", 0.5045, 0.8972, 0.8255], ["O", 0.153, 0.8638, 0.5628], ["O", 0.7868, 0.7754, 0.9293], ["O", 0.7336, 0.9269, 0.8164], ["O", 0.1286, 0.9632, 0.6802], ["O", 0.0274, 0.4238, 0.5091], ["Si", 0.8168, 0.2096, 0.8788], ["Si", 0.3867, 0.5883, 0.6261], ["O", 0.8723, 0.7506, 0.8102], ["Si", 0.7429, 0.2064, 0.6829], ["O", 0.1762, 0.5949, 0.4957], ["Si", 0.1579, 0.1604, 0.9431], ["Si", 0.2454, 0.0069, 0.8356], ["Si", 0.9136, 0.7268, 0.9247], ["O", 0.0874, 0.5619, 0.5625], ["O", 0.4577, 0.2792, 0.9615], ["O", 0.705, 0.1361, 0.8879], ["O", 0.2739, 0.6118, 0.6002], ["O", 0.6831, 0.366, 0.9651], ["Si", 0.3796, 0.3774, 0.5233], ["O", 0.3902, 0.7371, 0.8603], ["Si", 0.9874, 0.4754, 0.6553], ["O", 0.0801, 0.6982, 0.6277], ["Si", 0.2094, 0.7551, 0.7419], ["O", 0.8159, 0.527, 0.5098], ["O", 0.7477, 0.3068, 0.6506], ["Si", 0.835, 0.806, 0.712], ["O", 0.6543, 0.1345, 0.968], ["O", 0.8781, 0.2279, 0.9206], ["O", 0.9495, 0.43, 0.8999], ["O", 0.6197, 0.5673, 0.9776], ["Si", 0.3466, 0.4226, 0.6918], ["O", 0.0054, 0.8248, 0.9449], ["Si", 0.6975, 0.5968, 0.4996], ["O", 0.2277, 0.6777, 0.9059], ["Si", 0.1711, 0.3504, 0.7468], ["O", 0.3357, 0.9736, 0.8712], ["Si", 0.1379, 0.495, 0.5245], ["Si", 0.8248, 0.4564, 0.8803], ["O", 0.1195, 0.674, 0.7622], ["O", 0.3661, 0.5326, 0.7187], ["O", 0.9535, 0.9597, 0.8118], ["O", 0.4252, 0.0619, 0.4982], ["O", 0.219, 0.382, 0.7034], ["O", 0.9082, 0.1495, 0.8497], ["O", 0.8294, 0.1131, 0.5648], ["Si", 0.0806, 0.6886, 0.4815], ["O", 0.4987, 0.1103, 0.9137], ["O", 0.1068, 0.0317, 0.937], ["O", 0.8909, 0.0063, 0.9639], ["O", 0.6376, 0.2258, 0.7124], ["O", 0.6242, 0.9766, 0.4631], ["Si", 0.9743, 0.3236, 0.9292], ["O", 0.7833, 0.1339, 0.4752], ["O", 0.0527, 0.9757, 0.5081], ["O", 0.6692, 0.5341, 0.7775], ["Si", 0.6605, 0.8168, 0.9166], ["O", 0.1468, 0.7909, 0.4627], ["O", 0.9488, 0.9645, 0.8892], ["O", 0.9288, 0.994, 0.6468], ["O", 0.25, 0.4208, 0.5343], ["O", 0.1405, 0.1807, 0.9895], ["O", 0.0487, 0.1154, 0.4528], ["Si", 0.8909, 0.2268, 0.5498], ["Si", 0.0551, 0.0425, 0.6508], ["O", 0.9421, 0.6339, 0.9572], ["O", 0.5472, 0.6649, 0.7304], ["O", 0.5481, 0.4325, 0.8397], ["Si", 0.9835, 0.0335, 0.8498], ["O", 0.7577, 0.9492, 0.5218], ["O", 0.8833, 0.4001, 0.4496], ["O", 0.1876, 0.7356, 0.691], ["O", 0.4, 0.8576, 0.4555], ["Si", 0.5769, 0.5085, 0.5715], ["O", 0.2891, 0.1595, 0.9305], ["Si", 0.4128, 0.215, 0.9227], ["O", 0.1779, 0.8862, 0.7475], ["Si", 0.792, 0.9717, 0.6468], ["Si", 0.7915, 0.3839, 0.6138], ["O", 0.3587, 0.5161, 0.874], ["O", 0.7687, 0.6942, 0.7293], ["O", 0.2198, 0.6184, 0.8287], ["O", 0.0101, 0.5751, 0.8185], ["Si", 0.2173, 0.9585, 0.5883], ["O", 0.299, 0.0406, 0.563], ["Si", 0.1389, 0.5886, 0.6041], ["O", 0.4125, 0.3024, 0.8857], ["O", 0.2563, 0.0897, 0.7301], ["O", 0.1515, 0.4589, 0.775], ["O", 0.2682, 0.8795, 0.8158], ["O", 0.547, 0.3542, 0.7678], ["O", 0.7787, 0.3355, 0.8636], ["O", 0.0952, 0.2619, 0.9192], ["O", 0.8582, 0.2013, 0.71], ["O", 0.4782, 0.4324, 0.5511], ["O", 0.5335, 0.4675, 0.915], ["Si", 0.8512, 0.8815, 0.7965], ["O", 0.2961, 0.8379, 0.9614], ["O", 0.7508, 0.5144, 0.9152], ["Si", 0.6295, 0.084, 0.923], ["O", 0.9627, 0.7841, 0.6944], ["O", 0.3026, 0.0987, 0.8069], ["O", 0.0105, 0.7485, 0.5179], ["O", 0.8831, 0.3087, 0.5887], ["O", 0.5623, 0.7604, 0.9418], ["O", 0.9671, 0.3504, 0.9754], ["O", 0.6484, 0.7911, 0.8702], ["O", 0.7278, 0.7192, 0.4831], ["O", 0.7499, 0.9416, 0.6032], ["O", 0.4078, 0.4034, 0.4778], ["O", 0.2126, 0.1419, 0.4996], ["O", 0.3874, 0.7007, 0.6558], ["O", 0.7278, 0.0839, 0.6625], ["Si", 0.9123, 0.6494, 0.8385], ["Si", 0.3234, 0.1557, 0.765], ["Si", 0.1289, 0.5778, 0.7965], ["O", 0.7661, 0.868, 0.6774], ["Si", 0.2686, 0.7091, 0.9504], ["Si", 0.6439, 0.4782, 0.9412], ["O", 0.8492, 0.889, 0.7495], ["O", 0.2808, 0.8774, 0.6214], ["O", 0.121, 0.0496, 0.8487], ["O", 0.6391, 0.7441, 0.7934], ["Si", 0.3047, 0.8076, 0.6604], ["O", 0.3343, 0.8981, 0.6946], ["Si", 0.9858, 0.2461, 0.7019], ["O", 0.0141, 0.1864, 0.5319], ["O", 0.1048, 0.4788, 0.6305], ["O", 0.8487, 0.9337, 0.4498], ["Si", 0.7501, 0.002, 0.4775]]}, "structure_after_r2scan": {"lattice_angstrom": [[11.771, 0.0, 0.0], [0.0, 11.771, 0.0], [0.0, 0.0, 34.184]], "sites_fractional": [["Al", 0.9615, 0.0119, 0.428], ["In", 0.2006, 0.2179, 0.4208], ["Al", 0.9663, 0.5178, 0.4222], ["In", 0.277, 0.7852, 0.4245], ["Al", 0.4705, 0.9878, 0.4587], ["In", 0.7696, 0.2563, 0.4281], ["Al", 0.4931, 0.4764, 0.4446], ["In", 0.7387, 0.7787, 0.4263], ["As", 0.1009, 0.3864, 0.3868], ["As", 0.3814, 0.1144, 0.3957], ["As", 0.0993, 0.8818, 0.3881], ["As", 0.3924, 0.6155, 0.394], ["As", 0.6006, 0.3622, 0.3935], ["As", 0.8769, 0.1314, 0.3781], ["As", 0.5909, 0.8851, 0.3848], ["As", 0.8597, 0.6402, 0.3806], ["Al", 0.0007, 0.2531, 0.3416], ["In", 0.2465, 0.9981, 0.3457], ["Al", 0.9984, 0.7524, 0.3434], ["In", 0.256, 0.5045, 0.3465], ["Al", 0.491, 0.2411, 0.3469], ["In", 0.7384, 0.9877, 0.3427], ["Al", 0.5003, 0.7424, 0.3458], ["In", 0.7336, 0.4893, 0.3455], ["As", 0.1142, 0.125, 0.3013], ["As", 0.3858, 0.375, 0.3013], ["As", 0.1142, 0.625, 0.3013], ["As", 0.3858, 0.875, 0.3013], ["As", 0.6142, 0.125, 0.3013], ["As", 0.8858, 0.375, 0.3013], ["As", 0.6142, 0.625, 0.3013], ["As", 0.8858, 0.875, 0.3013], ["Al", 0.0, 0.0, 0.2583], ["In", 0.25, 0.25, 0.2583], ["Al", 0.0, 0.5, 0.2583], ["In", 0.25, 0.75, 0.2583], ["Al", 0.5, 0.0, 0.2583], ["In", 0.75, 0.25, 0.2583], ["Al", 0.5, 0.5, 0.2583], ["In", 0.75, 0.75, 0.2583], ["As", 0.1142, 0.375, 0.2152], ["As", 0.3858, 0.125, 0.2152], ["As", 0.1142, 0.875, 0.2152], ["As", 0.3858, 0.625, 0.2152], ["As", 0.6142, 0.375, 0.2152], ["As", 0.8858, 0.125, 0.2152], ["As", 0.6142, 0.875, 0.2152], ["As", 0.8858, 0.625, 0.2152], ["Al", 0.0, 0.25, 0.1722], ["In", 0.25, 0.0, 0.1722], ["Al", 0.0, 0.75, 0.1722], ["In", 0.25, 0.5, 0.1722], ["Al", 0.5, 0.25, 0.1722], ["In", 0.75, 0.0, 0.1722], ["Al", 0.5, 0.75, 0.1722], ["In", 0.75, 0.5, 0.1722], ["As", 0.1142, 0.125, 0.1291], ["As", 0.3858, 0.375, 0.1291], ["As", 0.1142, 0.625, 0.1291], ["As", 0.3858, 0.875, 0.1291], ["As", 0.6142, 0.125, 0.1291], ["As", 0.8858, 0.375, 0.1291], ["As", 0.6142, 0.625, 0.1291], ["As", 0.8858, 0.875, 0.1291], ["Al", 0.9996, 0.9998, 0.0856], ["In", 0.2669, 0.2318, 0.0847], ["Al", 0.9993, 0.503, 0.0884], ["In", 0.2463, 0.7563, 0.0856], ["Al", 0.5056, 0.9937, 0.0827], ["In", 0.754, 0.245, 0.0889], ["Al", 0.4989, 0.4991, 0.0875], ["In", 0.7455, 0.7595, 0.0841], ["As", 0.1317, 0.3865, 0.0505], ["As", 0.3993, 0.114, 0.0358], ["As", 0.0952, 0.8637, 0.0389], ["As", 0.4171, 0.6469, 0.0445], ["As", 0.599, 0.351, 0.0472], ["As", 0.8974, 0.1393, 0.0443], ["As", 0.6148, 0.8716, 0.0347], ["As", 0.8965, 0.6294, 0.0431], ["Al", 0.0269, 0.267, 0.007], ["In", 0.2658, 0.9595, 0.0033], ["Al", 0.019, 0.7122, 0.9876], ["In", 0.257, 0.532, 0.0135], ["Al", 0.574, 0.2604, 0.9812], ["In", 0.7549, 0.0184, 0.003], ["Al", 0.4996, 0.6686, 0.973], ["In", 0.742, 0.4933, 0.0186], ["O", 0.1579, 0.6584, 0.978], ["Si", 0.4519, 0.4369, 0.8756], ["O", 0.0282, 0.1977, 0.664], ["O", 0.428, 0.3352, 0.7015], ["O", 0.61, 0.5287, 0.4684], ["Si", 0.5494, 0.4888, 0.7939], ["O", 0.4904, 0.5901, 0.6033], ["Si", 0.0632, 0.1159, 0.4988], ["Si", 0.3682, 0.8707, 0.8431], ["Si", 0.7992, 0.9869, 0.5607], ["Si", 0.6154, 0.8505, 0.8239], ["Si", 0.3218, 0.1184, 0.5256], ["O", 0.3634, 0.6253, 0.9568], ["Si", 0.2832, 0.6395, 0.8644], ["Si", 0.9734, 0.9691, 0.9323], ["O", 0.4511, 0.1803, 0.7572], ["O", 0.9147, 0.9122, 0.5641], ["O", 0.0167, 0.624, 0.4519], ["O", 0.3525, 0.4805, 0.6501], ["Si", 0.035, 0.7168, 0.6723], ["O", 0.8077, 0.555, 0.8444], ["Si", 0.8835, 0.4323, 0.4954], ["Si", 0.5137, 0.2834, 0.7342], ["O", 0.9514, 0.3898, 0.6904], ["O", 0.8225, 0.3237, 0.5155], ["O", 0.6646, 0.4416, 0.5926], ["O", 0.0526, 0.2643, 0.7397], ["Si", 0.4153, 0.6327, 0.7451], ["O", 0.4428, 0.5769, 0.7874], ["Si", 0.2123, 0.9866, 0.713], ["Si", 0.6487, 0.6759, 0.7533], ["O", 0.8567, 0.4961, 0.632], ["O", 0.9854, 0.5992, 0.6881], ["O", 0.1103, 0.0546, 0.6096], ["O", 0.3315, 0.7421, 0.7475], ["O", 0.6378, 0.9498, 0.9183], ["O", 0.3704, 0.2446, 0.5341], ["Si", 0.0164, 0.8809, 0.5342], ["O", 0.6207, 0.6011, 0.5408], ["O", 0.9387, 0.7092, 0.8771], ["O", 0.2595, 0.2915, 0.7703], ["O", 0.4913, 0.909, 0.8265], ["O", 0.1353, 0.8883, 0.5579], ["O", 0.7756, 0.7792, 0.9248], ["O", 0.7194, 0.9387, 0.8153], ["O", 0.1102, 0.0037, 0.6828], ["O", 0.0189, 0.4328, 0.5065], ["Si", 0.8052, 0.2133, 0.8765], ["Si", 0.3721, 0.5973, 0.6261], ["O", 0.8482, 0.7573, 0.8081], ["Si", 0.7292, 0.2163, 0.6831], ["O", 0.1722, 0.604, 0.5023], ["Si", 0.1478, 0.1649, 0.939], ["Si", 0.2346, 0.015, 0.8356], ["Si", 0.9036, 0.7329, 0.9221], ["O", 0.0708, 0.5499, 0.5653], ["O", 0.4441, 0.2781, 0.9582], ["O", 0.6947, 0.1382, 0.8851], ["O", 0.2559, 0.6115, 0.601], ["O", 0.6671, 0.3596, 0.9592], ["Si", 0.3702, 0.3782, 0.5224], ["O", 0.3753, 0.74, 0.8558], ["Si", 0.968, 0.4889, 0.6599], ["O", 0.0623, 0.7036, 0.626], ["Si", 0.2, 0.7681, 0.7396], ["O", 0.8106, 0.5421, 0.5066], ["O", 0.7372, 0.3158, 0.6508], ["Si", 0.8209, 0.822, 0.7097], ["O", 0.6399, 0.1298, 0.9643], ["O", 0.8672, 0.2325, 0.9179], ["O", 0.9389, 0.433, 0.8967], ["O", 0.6127, 0.5669, 0.9754], ["Si", 0.3337, 0.4312, 0.6933], ["O", 0.9944, 0.8303, 0.9417], ["Si", 0.6861, 0.6033, 0.4982], ["O", 0.2145, 0.6822, 0.9028], ["Si", 0.1581, 0.3522, 0.7465], ["O", 0.3171, 0.972, 0.8718], ["Si", 0.1283, 0.4961, 0.526], ["Si", 0.8136, 0.4587, 0.8779], ["O", 0.1159, 0.6793, 0.7584], ["O", 0.3446, 0.5399, 0.7216], ["O", 0.9424, 0.9633, 0.8094], ["O", 0.4066, 0.0537, 0.4981], ["O", 0.2075, 0.3835, 0.7031], ["O", 0.896, 0.1542, 0.8465], ["O", 0.8157, 0.1239, 0.5625], ["Si", 0.0873, 0.6989, 0.4829], ["O", 0.4873, 0.1144, 0.9082], ["O", 0.0938, 0.0374, 0.9333], ["O", 0.8746, 0.0106, 0.9594], ["O", 0.6266, 0.2394, 0.7131], ["O", 0.6154, 0.0115, 0.4594], ["Si", 0.9645, 0.3273, 0.9265], ["O", 0.7938, 0.1425, 0.4742], ["O", 0.0181, 0.9862, 0.503], ["O", 0.6614, 0.558, 0.778], ["Si", 0.6482, 0.8146, 0.9117], ["O", 0.1649, 0.8008, 0.4697], ["O", 0.9374, 0.9681, 0.8861], ["O", 0.9125, 0.0138, 0.6451], ["O", 0.2389, 0.4173, 0.5333], ["O", 0.1354, 0.1879, 0.9851], ["O", 0.0456, 0.1284, 0.4512], ["Si", 0.8761, 0.2384, 0.5478], ["Si", 0.0375, 0.0677, 0.6492], ["O", 0.9317, 0.6382, 0.9538], ["O", 0.5359, 0.6648, 0.7253], ["O", 0.5397, 0.4486, 0.8387], ["Si", 0.9711, 0.0386, 0.8475], ["O", 0.739, 0.9618, 0.5197], ["O", 0.8805, 0.4127, 0.4477], ["O", 0.1722, 0.7516, 0.6881], ["O", 0.4119, 0.8631, 0.4471], ["Si", 0.5625, 0.5147, 0.5709], ["O", 0.2765, 0.1643, 0.9233], ["Si", 0.4019, 0.2183, 0.9186], ["O", 0.1626, 0.8973, 0.7449], ["Si", 0.7763, 0.9876, 0.645], ["Si", 0.7782, 0.393, 0.6138], ["O", 0.3448, 0.5196, 0.8705], ["O", 0.7553, 0.7076, 0.7249], ["O", 0.2062, 0.6209, 0.8255], ["O", 0.9934, 0.5913, 0.813], ["Si", 0.2004, 0.9706, 0.5875], ["O", 0.2951, 0.0481, 0.5666], ["Si", 0.1213, 0.5878, 0.606], ["O", 0.4065, 0.3088, 0.8821], ["O", 0.2581, 0.0984, 0.7332], ["O", 0.1274, 0.4627, 0.7723], ["O", 0.2605, 0.8927, 0.8124], ["O", 0.5412, 0.3801, 0.7658], ["O", 0.768, 0.3385, 0.8602], ["O", 0.0835, 0.2652, 0.9146], ["O", 0.8459, 0.2059, 0.7091], ["O", 0.4662, 0.4348, 0.5511], ["O", 0.5191, 0.4783, 0.9138], ["Si", 0.8353, 0.8902, 0.7953], ["O", 0.2851, 0.8398, 0.9582], ["O", 0.7376, 0.5151, 0.9121], ["Si", 0.6164, 0.0834, 0.9192], ["O", 0.9493, 0.8067, 0.691], ["O", 0.2986, 0.1117, 0.8104], ["O", 0.0, 0.7574, 0.5152], ["O", 0.867, 0.3193, 0.5872], ["O", 0.5518, 0.7552, 0.9367], ["O", 0.961, 0.3543, 0.9724], ["O", 0.638, 0.7852, 0.8648], ["O", 0.7082, 0.7281, 0.4821], ["O", 0.7333, 0.9566, 0.6015], ["O", 0.4002, 0.4068, 0.4772], ["O", 0.1977, 0.1363, 0.5043], ["O", 0.3714, 0.7134, 0.654], ["O", 0.7082, 0.0967, 0.6613], ["Si", 0.8954, 0.657, 0.836], ["Si", 0.3187, 0.1682, 0.7686], ["Si", 0.1144, 0.5842, 0.7933], ["O", 0.7513, 0.8831, 0.6751], ["Si", 0.2571, 0.7107, 0.9479], ["Si", 0.6328, 0.4776, 0.9392], ["O", 0.8331, 0.9007, 0.7481], ["O", 0.2525, 0.8804, 0.6197], ["O", 0.1082, 0.0572, 0.8452], ["O", 0.6165, 0.7721, 0.785], ["Si", 0.286, 0.8183, 0.6591], ["O", 0.3153, 0.9158, 0.6908], ["Si", 0.9702, 0.2596, 0.7014], ["O", 0.9996, 0.1986, 0.5302], ["O", 0.0874, 0.4855, 0.6359], ["O", 0.8362, 0.9403, 0.4482], ["Si", 0.7423, 0.016, 0.4754]]}, "definitions": "The barrier for holes is the channel's valence edge less the insulator's, and that for electrons is the insulator's conduction edge less the channel's. By our own rule, the glass's valence edge passes over one filled level for every 20 anions, which in oxides usually puts it 0.2 to 0.7 eV under the highest, and with nitrogen can put it further. Its conduction edge passes over up to as many empty levels that are spread over fewer than ten atoms.", "run_times": ["r²SCAN and HSE06 on the channel's crystal in our DFT code (8 atoms): 322 s on 16 vCPUs (Intel Xeon).", "melt, quench and vibrations of the glass with PET-MAD, 6 runs (117 atoms): 2,438 to 2,602 s each on 4 vCPUs (AMD EPYC).", "r²SCAN relaxation of the glass in our DFT code, 6 runs (117 atoms): 114 to 294 s each on 16 vCPUs (AMD EPYC, Intel Xeon).", "levels of the glass in our DFT code, once with HSE06 and twice with dielectric-dependent PBE0, 6 runs (117 atoms): 205 to 374 s each on 16 vCPUs (AMD EPYC, Intel Xeon).", "melt and quench of the insulator on the channel with PET-MAD, 10 runs (259 atoms): 1,025 to 1,640 s each on 16 vCPUs (AMD EPYC).", "r²SCAN relaxation of the stack in our DFT code, 10 runs (259 atoms): 220 to 380 s each on 16 vCPUs (AMD EPYC, Intel Xeon)."]}